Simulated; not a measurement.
{"formula": "Ta3TeI3Br4", "space_group": "P3m1", "property": "spin–orbit splittings at the band edges", "method": {"name": "r²SCAN with spin–orbit coupling", "program": "dft", "known_error": "In our tests on 11 semiconductors with no atom heavier than tellurium, r²SCAN's split-off energies were typically 5% under the measured ones (in Carrier and Wei, arXiv:cond-mat/0403409), while its gaps are usually too narrow, and its spin splittings have had only one test against measurement (Sakano et al., arXiv:1205.3005)."}, "notes": ["The bands, and so the gap, were made self-consistent with spin–orbit coupling, with no atom moved.", "Coordinates of k are in the reciprocal axes of the conventional cell."], "caution": "The crystal's structure or ground state is in some doubt; see the notes after the results.", "structure": {"cell": {"a": 7.406, "c": 6.796}, "sites": [["Ta", "3d", 0.1314, 0.8686, 0], ["Te", "1a", 0, 0, 0.3097], ["I", "3d", 0.502, 0.498, 0.2282], ["Br", "1b", "1/3", "2/3", 0.8003], ["Br", "3d", 0.8339, 0.1661, 0.7534]], "relaxed_in": "r²SCAN+rVV10", "starting_structure": "a calculated one, made by putting other elements into a structure from the Materials Project or the Crystallography Open Database and relaxing it with the learned potential PET-OMat"}, "values": {"r²SCAN_gap_without_the_coupling_eV": 0.89, "r²SCAN_gap_with_the_coupling_eV": 0.86, "valence_top_at": "near k = (0, 0, 0.04)", "conduction_bottom_at": "near k = (0.17, 0, 0)", "valence_spin_splitting_meV": 11, "valence_spin_splitting_coefficient_α_eV_Å": 0.15, "conduction_spin_splitting_meV": 23, "conduction_spin_splitting_coefficient_α_eV_Å": 0.09}, "ground_state": {"method": "r²SCAN+rVV10", "program": "dft", "energy_above_hull_meV_per_atom": 14, "magnetic_order": "none"}, "notes_on_the_results": {"notes": ["Without the coupling, neither edge is a threefold level that lies clear of the other bands, so no split-off energy is given.", "Spins at the valence edge: the band's two branches lie 11 meV apart. The edge lies 0.039 Å⁻¹ from Γ, where time reversal makes them meet, and 3.1 meV higher than the band there. Near Γ they part by 2αk, with a linear coefficient α of 0.15 eV Å along [0 0 1] and next to nothing across it. The two branches carry next to no spin.", "Spins at the conduction edge: the band's two branches lie 23 meV apart. The edge lies 0.163 Å⁻¹ from Γ, where time reversal makes them meet, and 5.6 meV lower than the band there. Near Γ they part by 2αk, with a linear coefficient α of 0.09 eV Å across [0 0 1] and next to nothing along it. The spins circle round the point at right angles to k, in Rashba's pattern. Their component along any one axis makes up at most 50% of their squared length, with each direction of k weighted by its splitting squared. Rashba's pattern makes up 100% of the spins' squared length, with the same weights.", "The remaining notes are on the crystal's structure and ground state.", "At its size, the gap in r²SCAN+rVV10 is typically 20 to 40% too narrow, by our tests, and can be under half the real one."]}, "run_times": {"this_property": ["r²SCAN single point, 2 runs (11 atoms): 23 s (36 k-points) and 23 s (150 k-points) on 4 vCPUs (Intel Xeon).", "r²SCAN single point with band energies (11 atoms, 5×5×5 k-mesh, bands at 75 k-points): 10 s on 16 vCPUs (AMD EPYC).", "r²SCAN single point with band energies (11 atoms, 5×5×5 k-mesh, bands at 41 k-points): 30 s on 4 vCPUs (Intel Xeon).", "r²SCAN+SOC single point with band energies (11 atoms, 4×4×4 k-mesh, with a search for the band edges over many further k-points): 29 s on 16 vCPUs (AMD EPYC).", "Together these used 15 vCPU-minutes."]}}